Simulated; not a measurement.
{"formula": "SrMgCu2Zn", "space_group": "Imm2", "property": "orbital make-up of the electronic states", "method": {"name": "r²SCAN, with Löwdin's projections of the states", "program": "our DFT code", "known_error": "In our tests on 61 crystals, our DFT code and VASP agreed within 0.05 eV on a centre and 1 point on a share nine times in ten, but another choice of orbitals often changes a share by 10 to 60% of itself, and typically moves a centre by 0.1 eV, or by 0.3 for an early metal's d and 0.7 for a metal's p."}, "notes": ["Our DFT code projects the states on free atoms' orbitals, made orthogonal by Löwdin's method, and our own script averages over energy, so counts and shares are approximate.", "A shell's centre is the mean energy of the middle 80% of its filled states, over all its element's atoms, and its marks are the means around their 10% and 90% points. Its count includes its share of the bonds, so a formally empty shell has one too.", "In our tests against measurement (in arXiv:1505.05245 and arXiv:2007.11150), r²SCAN put the d states of Zn and Cd 1.6 to 3.2 eV too high.", "Energies are from the Fermi level, and states are counted down to −12 eV, or −17 for Zn 3d. A shell may have gaps between its marks, so its centre is a mean and needn't be a level. Weight in a distant band can pull a mark far out, and the centre too.", "Densities of states are of both spins, and are converged to about 5%, except beside narrow peaks and in dips. Those at the Fermi level are averaged over about 0.1 eV, so beside a steep edge they take in its tail.", "The empty d shell of Sr is projected on for the shares, and not for the counts.", "The d shell of Sr is wide enough to take in part of the neighbours' states, so its weight at the Fermi level can be too high."], "caution": "Some of these results are doubtful; see the notes after them.", "structure": {"cell": {"a": 4.053, "b": 4.272, "c": 11.619}, "sites": [["Sr", "2a", 0, 0, 0], ["Mg", "2b", 0, 0.5, 0.2418], ["Cu", "2a", 0, 0, 0.6012], ["Cu", "2b", 0, 0.5, 0.7396], ["Zn", "2a", 0, 0, 0.3828]], "relaxed_in": "r²SCAN", "starting_structure": "a calculated one from the Alexandria database"}, "values": {"filled_shells": {"Cu 3d": {"electrons_per_atom": 9.9, "centre_eV": -2.94, "lower_mark_eV": -3.4, "upper_mark_eV": -2.3}, "Zn 3d": {"electrons_per_atom": 10.0, "centre_eV": -7.48, "lower_mark_eV": -7.5, "upper_mark_eV": -7.4}}, "states_at_the_fermi_level_per_eV_per_atom": 0.49, "mean_states_per_eV_per_atom_in_ranges_from_the_fermi_level": {"−1.5 to 0 eV": 0.36, "−0.3 to 0 eV": 0.41, "0 to 0.3 eV": 0.56, "0 to 1.5 eV": 0.52}, "shares_at_the_fermi_level_percent": {"Sr 4d": 32, "Cu 3d": 6, "the rest": 62}, "states_at_the_fermi_level_per_eV_per_atom_of_its_element": {"Sr 4d": 0.79, "Cu 3d": 0.07, "Zn 3d": 0.006}}, "ground_state": {"method": "r²SCAN", "program": "our DFT code", "energy_above_hull_meV_per_atom": 113, "magnetic_order": "none"}, "notes_on_the_results": {"notes": ["Within 1.5 eV of the Fermi level the density of states, per eV and atom and averaged over about 0.1 eV, is highest (0.58) at +0.15 eV. Within 1.5 eV of the Fermi level it is lowest (0.18) at −1.30 eV.", "The rest of the states lies in shells that aren't named, such as most elements' outer s, or in no orbital, as between the atoms. At the Fermi level it is so large that the named shells are a poor description. Most metals' empty p shells aren't projected on, so their neighbours' counts and shares take in part of that weight."]}, "run_times": {"this_property": ["Our DFT code, r²SCAN single point with density of states, 2 runs (5 atoms, 9×9×9 k-mesh, 17×17×17 k-mesh for the density of states): 29 to 51 s each on 16 vCPUs.", "Of these, the runs added for the analysis of the shells (methods run: r²SCAN) used 7.7 vCPU-minutes.", "Of these, the runs added for the analysis of the Fermi level (methods run: r²SCAN) used 14 vCPU-minutes.", "A calculation may also rest on runs that weren't added for it."]}}